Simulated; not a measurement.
{"formula": "NaBa2Ni3O6", "space_group": "C2/m", "property": "electric field gradients and quadrupole couplings", "method": {"name": "r²SCAN+U (U = 2.4 eV on Ni)", "program": "our DFT code", "known_error": "In our tests on 74 crystals, none a known magnet or with a U, 83 quadrupole couplings lay typically 10% from the measured ones, but small ones can be far off, and in four salts with nearly degenerate d orbitals Fe's Mössbauer splittings were mostly 1.6 to 3 times too large."}, "notes": ["The gradients are for atoms at rest. Vzz is the tensor's principal value of largest size. A coupling is the size of eQVzz/h, for the isotope's tabulated quadrupole moment Q (Stone, IAEA, INDC(NDS)-0833, 2021). A site's number counts its element's sites in the structure's order.", "The gradients are those of the magnetic state, whose order, uneven filling of the orbitals or slight distortion can give a site a gradient or an asymmetry that the structure's symmetry forbids. Where it makes a site's atoms differ, the largest is given. An NQR line leaves out the hyperfine field of that order, which would split it.", "The remaining notes are on the crystal's structure and ground state.", "In our tests on oxides, the gap in r²SCAN with a U missed measured ones by 0.5 eV on average, and was about as often too wide as too narrow.", "r²SCAN+U can choose the wrong magnetic order, or give one to a crystal that really has none.", "With a U, an order of the d orbitals can distort a crystal far more than it really does."], "caution": "Some of these results are doubtful; see the notes after them.", "structure": {"cell": {"a": 8.275, "b": 11.229, "c": 8.228, "beta": 119.15}, "sites": [["Na", "4i", 0.1781, 0, 0.3458], ["Ba", "4g", 0, 0.2717, 0], ["Ba", "4h", 0, 0.2515, 0.5], ["Ni", "4i", 0.1926, 0, 0.9942], ["Ni", "4i", 0.2002, 0, 0.7126], ["Ni", "4i", 0.4959, 0, 0.2865], ["O", "8j", 0.0993, 0.1112, 0.8054], ["O", "8j", 0.1864, 0.388, 0.3666], ["O", "8j", 0.1969, 0.3899, 0.8179]], "relaxed_in": "r²SCAN+U (U = 2.4 eV on Ni)", "starting_structure": "a measured one from the Crystallography Open Database"}, "values": {"sites": {"Na": {"Vzz_1e21_V_per_m2": -0.28, "asymmetry": 0.99, "isotope": "23Na", "quadrupole_coupling_size_MHz": 0.713, "highest_NQR_line_MHz": 0.41}, "Ba1": {"Vzz_1e21_V_per_m2": -4.48, "asymmetry": 0.81, "isotope": "137Ba", "quadrupole_coupling_size_MHz": 25.6, "highest_NQR_line_MHz": 14.1}, "Ba2": {"Vzz_1e21_V_per_m2": -4.69, "asymmetry": 0.82, "isotope": "137Ba", "quadrupole_coupling_size_MHz": 26.8, "highest_NQR_line_MHz": 14.8}, "Ni1": {"Vzz_1e21_V_per_m2": 12.8, "asymmetry": 0.22, "isotope": "61Ni", "quadrupole_coupling_size_MHz": 50.0, "highest_NQR_line_MHz": 25.2}, "Ni2": {"Vzz_1e21_V_per_m2": -14.5, "asymmetry": 0.21, "isotope": "61Ni", "quadrupole_coupling_size_MHz": 56.9, "highest_NQR_line_MHz": 28.6}, "Ni3": {"Vzz_1e21_V_per_m2": -18.0, "asymmetry": 0.14, "isotope": "61Ni", "quadrupole_coupling_size_MHz": 70.6, "highest_NQR_line_MHz": 35.4}, "O1": {"Vzz_1e21_V_per_m2": -10.1, "asymmetry": 0.06, "isotope": "17O", "quadrupole_coupling_size_MHz": 6.25, "highest_NQR_line_MHz": 1.87}, "O2": {"Vzz_1e21_V_per_m2": -7.4, "asymmetry": 0.13, "isotope": "17O", "quadrupole_coupling_size_MHz": 4.58, "highest_NQR_line_MHz": 1.37}, "O3": {"Vzz_1e21_V_per_m2": -8.03, "asymmetry": 0.33, "isotope": "17O", "quadrupole_coupling_size_MHz": 4.97, "highest_NQR_line_MHz": 1.46}}}, "ground_state": {"method": "r²SCAN+U", "program": "our DFT code", "energy_above_hull_meV_per_atom": 5, "magnetic_order": "ferromagnetic", "kind_of_order_is_decided_in_this_method": false}, "notes_on_the_results": {"notes": ["The gradient at Ni1, Ni2 and Ni3 is less sure than the known error says. In our repeats of gradients over 0.3 × 10²¹ V/m² that passed our other checks, our DFT code's and VASP's sizes differed by over a quarter at 17 of 48 sites of Ni and 12 of 44 of Ir, against 4% of all others.", "Where the asymmetry is near 1, Vzz's sign and axis say little.", "The remaining notes are on the crystal's structure and ground state.", "The crystal's relaxation began in space group Fmmm with 24 atoms in the primitive cell, and didn't keep that symmetry.", "The magnetic order is undecided, since the lowest states are too close to rank with confidence.", "The gap depends on the order: in r²SCAN+U and on the same k-points, another state, with opposed spins and no net moment, has a gap that is 0.08 eV wider.", "The electrons with a U may settle in several states, and this is the lowest that a search found in this cell."]}, "run_times": {"this_property": ["Our DFT code, r²SCAN+U single point with electric field gradients (24 atoms, 160 k-points, spin-polarised): 79 s on 16 vCPUs (AMD EPYC)."]}}